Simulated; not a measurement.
{"formula": "Na4Bi3InS8", "space_group": "R-3m", "property": "orbital make-up of the electronic states", "method": {"name": "r²SCAN, with Löwdin's projections of the states", "program": "our DFT code", "known_error": "In our tests on 61 crystals, our DFT code and VASP agreed within 0.05 eV on a centre and 1 point on a share nine times in ten, but another choice of orbitals often changes a share by 10 to 60% of itself, and typically moves a centre by 0.1 eV, or by 0.3 for an early metal's d and 0.7 for a metal's p."}, "notes": ["Our DFT code projects the states on free atoms' orbitals, made orthogonal by Löwdin's method, and our own script averages over energy, so counts and shares are approximate.", "A shell's centre is the mean energy of the middle 80% of its filled states, over all its element's atoms, and its marks are the means around their 10% and 90% points. Its count includes its share of the bonds, so a formally empty shell has one too.", "Energies are from the valence-band top, and states are counted down to −17 eV. A shell may have gaps between its marks, so its centre is a mean and needn't be a level. Weight in a distant band can pull a mark far out, and the centre too.", "The shares of the highest filled and the lowest empty state are means over any states that are degenerate with them. Those within 0.3 eV can differ, since a flatter band nearby can outweigh that state.", "The rest of the states lies in shells that aren't named, such as most elements' outer s, or in no orbital, as between the atoms. Most metals' empty p shells aren't projected on, so their neighbours' counts and shares take in part of that weight.", "These states are calculated without spin–orbit coupling, which would split Bi 6p and In 5p."], "caution": "The crystal's structure or ground state is in some doubt; see the notes after the results.", "structure": {"cell": {"a": 7.99, "c": 20.163}, "sites": [["Na", "3a", 0, 0, 0], ["Na", "9e", 0.5, 0, 0], ["Bi", "9d", 0.5, 0, 0.5], ["In", "3b", 0, 0, 0.5], ["S", "6c", 0, 0, 0.2473], ["S", "18h", 0.1589, 0.8411, 0.577]], "relaxed_in": "r²SCAN", "starting_structure": "a calculated one from the Alexandria database"}, "values": {"filled_shells": {"Bi 6s": {"electrons_per_atom": 2.0, "centre_eV": -9.53, "lower_mark_eV": -13.2, "upper_mark_eV": -2.0}, "Bi 6p": {"electrons_per_atom": 2.1, "centre_eV": null, "lower_mark_eV": null, "upper_mark_eV": -2.1}, "In 5s": {"electrons_per_atom": 0.9, "centre_eV": -5.73, "lower_mark_eV": -12.3, "upper_mark_eV": -4.8}, "In 5p": {"electrons_per_atom": 1.5, "centre_eV": null, "lower_mark_eV": null, "upper_mark_eV": -1.9}, "S 3p": {"electrons_per_atom": 4.9, "centre_eV": -1.93, "lower_mark_eV": -4.1, "upper_mark_eV": -0.5}}, "shares_within_0.3_eV_of_the_valence_band_top_percent": {"S 3p": 84, "Bi 6s": 13, "Bi 6p": 1, "the rest": 2}, "shares_within_0.3_eV_of_the_conduction_band_bottom_percent": {"In 5s": 40, "S 3p": 24, "the rest": 34}, "shares_of_the_highest_filled_state_percent": {"S 3p": 85, "Bi 6s": 14, "the rest": 1}, "shares_of_the_lowest_empty_state_percent": {"In 5s": 41, "S 3p": 20, "the rest": 39}}, "ground_state": {"method": "r²SCAN", "program": "our DFT code", "energy_above_hull_meV_per_atom": 12, "magnetic_order": "none"}, "notes_on_the_results": {"notes": ["Part of Bi 6p lies far down, among the s bands, which pull its lower mark down to −11.8 eV, and can pull its centre too, which comes out at −4.11 eV, so neither is given as a value.", "Part of In 5p lies far down, among the s bands, which pull its lower mark down to −12.7 eV, and can pull its centre too, which comes out at −6.14 eV, so neither is given as a value.", "The remaining notes are on the crystal's structure and ground state.", "Spin–orbit coupling narrows the gap in r²SCAN little, if at all. In our tests on such compounds of Pb, Bi or Po, that gap was typically 20 to 30% narrower than HSE06's, which may itself be too wide."]}, "run_times": {"this_property": ["Our DFT code, r²SCAN single point with density of states (16 atoms, 4×4×4 k-mesh, 9×9×9 k-mesh for the density of states): 28 s on 16 vCPUs (Intel Xeon)."]}}